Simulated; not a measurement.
{"formula": "YBiO4", "space_group": "P2/c", "property": "Seebeck coefficient against doping and temperature", "of": {"carriers": "holes"}, "method": {"name": "Boltzmann equation at a constant relaxation time, on r²SCAN's bands with spin–orbit coupling", "program": "The DFT code and BoltzTraP2 26.3.1", "known_error": "In our only tests with gaps over 1 eV in r²SCAN, on three oxides and TiCoSb, whose gaps reach 2.2 eV, it fell short of all 14 measured coefficients, typically by a third."}, "notes": ["BoltzTraP2 interpolated the bands from 187 k-points that symmetry leaves distinct, and misses further points near the edges by about 1 meV.", "Each mass is that of one parabolic band with as many holes and the same conductivity or Seebeck coefficient.", "The values without an axis are for grains of all orientations side by side. In so low a symmetry the axes are the conductivity's principal ones, which are found anew at each doping and temperature.", "While one sign of carrier conducts, the coefficient depends on how the relaxation time changes with energy, and not on its length. The second set of values has scattering in proportion to the density of states, which in doped crystals missed measurements by more, nearly always falling short, and sometimes had the wrong sign.", "Doping only moves the Fermi level in the static crystal's bands, which is crude at 10²¹ per cm³. Phonon drag and polarons are left out, and whether the crystal can be so doped or so heated isn't calculated.", "The remaining notes are on the crystal's structure and ground state.", "The gap in r²SCAN is typically 20 to 30% too narrow, by our tests."], "caution": "Some of these results are doubtful; see the notes after them.", "values": {"net_doping_per_cm3": [1e+18, 1e+19, 1e+20, 1e+21], "seebeck_coefficient_microvolt_per_K": {"300 K": [660, 462, 268, 100], "600 K": [751, 552, 355, 169], "900 K": [638, 615, 420, 231]}, "seebeck_coefficient_with_scattering_by_density_of_states_microvolt_per_K": {"300 K": [591, 393, 204, 56], "600 K": [686, 488, 292, 108], "900 K": [-490, 494, 348, 158]}, "seebeck_coefficient_by_axis_microvolt_per_K": {"best conducting": {"300 K": [662, 464, 271, 98], "600 K": [740, 541, 344, 151], "900 K": [663, 586, 389, 195]}, "second": {"300 K": [661, 463, 270, 109], "600 K": [765, 567, 371, 188], "900 K": [643, 634, 439, 250]}, "third": {"300 K": [637, 440, 246, 87], "600 K": [780, 583, 388, 229], "900 K": [522, 706, 515, 335]}}, "conductivity_over_relaxation_time_1e18_per_ohm_m_s": {"300 K": [0.0089, 0.089, 0.87, 7.4], "600 K": [0.0065, 0.065, 0.64, 5.6], "900 K": [0.0054, 0.048, 0.48, 4.3]}, "conductivity_over_relaxation_time_by_axis_1e18_per_ohm_m_s": {"best conducting": {"300 K": [0.017, 0.17, 1.7, 14], "600 K": [0.012, 0.12, 1.2, 10], "900 K": [0.0089, 0.082, 0.81, 7.1]}, "second": {"300 K": [0.0074, 0.074, 0.72, 6.2], "600 K": [0.0057, 0.057, 0.57, 5.1], "900 K": [0.0052, 0.046, 0.46, 4.3]}, "third": {"300 K": [0.0024, 0.024, 0.22, 1.5], "600 K": [0.0016, 0.016, 0.16, 1.4], "900 K": [0.0021, 0.016, 0.16, 1.6]}}, "undoped_seebeck_coefficient_microvolt_per_K": {"900 K": -590}, "undoped_seebeck_coefficient_with_scattering_by_density_of_states_microvolt_per_K": {"900 K": -663}, "undoped_seebeck_coefficient_by_axis_microvolt_per_K": {"best conducting": {"900 K": -587}, "second": {"900 K": -529}, "third": {"900 K": -664}}, "undoped_conductivity_over_relaxation_time_1e18_per_ohm_m_s": {"900 K": 0.006}, "undoped_conductivity_over_relaxation_time_by_axis_1e18_per_ohm_m_s": {"best conducting": {"900 K": 0.0082}, "second": {"900 K": 0.0051}, "third": {"900 K": 0.0046}}, "undoped_carriers_of_each_sign_per_cm3": {"900 K": 1e+17}, "fermi_level_below_the_valence_band_top_eV": {"300 K": [-0.13, -0.07, -0.01, 0.08], "600 K": [-0.33, -0.21, -0.09, 0.05], "900 K": [-0.56, -0.38, -0.2, -0.01]}, "conductivity_mass_in_electron_masses": {"300 K": [3.2, 3.2, 3.2, 3.8], "600 K": [4.3, 4.3, 4.4, 5.0], "900 K": [5.9, 5.9, 5.9, 6.5]}, "seebeck_mass_in_electron_masses": {"300 K": [3.6, 3.6, 3.7, 3.6], "600 K": [3.7, 3.7, 3.7, 3.7], "900 K": [4.0, 4.0, 4.1, 4.2]}, "highest_power_factor_over_relaxation_time_1e10_W_per_m_K2_s": {"300 K": 8.6, "600 K": 16, "900 K": 23}, "doping_at_that_power_factor_per_cm3": {"300 K": 4e+20, "600 K": 1e+21, "900 K": 1e+21}, "seebeck_coefficient_at_that_power_factor_microvolt_per_K": {"300 K": 154, "600 K": 172, "900 K": 231}, "gap_of_these_bands_eV": 1.21}, "structure": {"cell": {"a": 5.251, "b": 5.509, "c": 5.469, "beta": 94.39}, "sites": [["Y", "2e", 0, 0.2341, 0.25], ["Bi", "2f", 0.5, 0.7147, 0.25], ["O", "4g", 0.2442, 0.0593, 0.5709], ["O", "4g", 0.2529, 0.4508, 0.9779]], "relaxed_in": "r²SCAN", "starting_structure": "a calculated one, made by putting other elements into a structure from the Materials Project or the Crystallography Open Database and relaxing it with the learned potential PET-OMat"}, "ground_state": {"method": "r²SCAN", "program": "dft", "energy_above_hull_meV_per_atom": 0, "magnetic_order": "none"}, "notes_on_the_results": {"notes": ["The undoped crystal's own electrons and holes change the coefficient by 10 μV/K or more up to 10¹⁸ per cm³ at 900 K, and the second set's often at heavier doping and lower temperature too. Those values hang on the gap, and on giving electrons and holes the same relaxation time. r²SCAN usually makes a gap too narrow. HSE06 gives these bands a gap of 2.20 eV.", "The bands have a gap of 1.21 eV, against a gap of 1.18 eV without spin–orbit coupling.", "Within 0.3 eV of their top, the valence bands have maxima at the zone-boundary point k = (0, 0.5, 0) (one valley), at the zone-boundary point k = (0, 0, 0.5) (one valley, 0.22 eV lower) and at a point near k = (0.4, 0, 0.06) (2 valleys, 0.29 eV lower). Here k is in the reciprocal axes of the conventional cell. Valleys with a barrier of under 15 meV between them count as one.", "The undoped values hang on the gap, and the coefficient above all on the assumption that electrons and holes have the same relaxation time. At 300 and 600 K the gap is too wide for the sums to give them.", "The highest power factor is sought among the dopings of 10¹⁷ to 10²¹ per cm³ that give the coefficient the carriers' own sign, and leave the Fermi level within 0.5 eV of the gap. At 900 K it is still rising at one of those limits."]}, "run_times": {"this_property": ["r²SCAN+SOC single point with band energies, 3 runs (12 atoms, 60 k-points): from 12 s (bands at 40 k-points) to 19 s (bands at 105 k-points) on 16 vCPUs (AMD EPYC), summing to 46 s.", "BoltzTraP2, band interpolation and Boltzmann transport (12 atoms, 11 bands, 187 irreducible k-points): 8 s on 4 vCPUs (AMD EPYC).", "BoltzTraP2, band interpolation and search for valleys (12 atoms, 11 bands, 187 irreducible k-points): 4 s on 4 vCPUs (AMD EPYC).", "Together these used 13 vCPU-minutes."]}}